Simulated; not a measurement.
{"series": "on hydroxylated monoclinic HfO₂(-111), with 2.3 terminal OH and 2.3 bridging OH per nm²: Hf(NEt₂)₄ loses one NEt₂ after another, the first as it arrives from the gas", "what_changes": "the number of ligands already lost", "about": "These values are gathered from the members' own records, and the series may have further members that aren't given here. A pair of members is compared in the methods that have both. The methods disagree on it if two put it in opposite orders, each by more than any stated margin, and it's otherwise too close to tell if one is within that margin. Signs are counted likewise. A percentage is null where the mean size is within the margin. Agreement between methods doesn't show that they're right.", "quantities": [{"quantity": "the barrier from the lowest earlier minimum on the surface to the saddle, in eV", "methods_and_checks": ["Plane-wave PAW DFT on slabs in the DFT code, with no zero-point terms. A learned potential proposed the structures, r²SCAN+rVV10 converged them, and any other method is a single point on those. This sort of step missed our check against measurements. Against 4 measured apparent activation energies, of silanes with silica's OH and of water with Al–CH₃, with zero-point terms added, r²SCAN+rVV10 was off by 0.27 eV on average (31% of their mean size), and too low in 2. On the same structures the error was 0.26 eV (30%) in HSE06-D3(BJ), 0.28 eV (33%) in rev-vdW-DF2, 0.48 eV (56%) in RPBE. Of 5 differences over 0.3 eV between those cases, r²SCAN+rVV10 had the right sign in 3, and was off by 0.45 eV (55%) on average. One reference was measured in supercritical CO₂, and one is our slope through two measured rates. No barrier of a metal precursor, or on a nitride, was checked. As a rough test of energies, one molecule's ligand exchanges in r²SCAN+rVV10 released this share of a whole cycle's measured heat, which includes the film's condensation: 72% for Al₂O₃. RPBE has no dispersion term, so can put a state that dispersion binds, as it does a large adsorbed molecule, far too high. The methods' agreement is therefore also counted without it."], "members": [{"member": "0", "note": "Its own record lists a doubt.", "r²SCAN+rVV10": 0.02, "HSE06-D3(BJ)": 0.04, "rev-vdW-DF2": 0.01, "RPBE": 0.05, "ωB97M-V": 0.06}, {"member": "1", "note": "Its own record lists a doubt. Its path starts with a bond already parted, so its barrier may be only a later part's. Its largest rise ends at a product far above its lowest.", "r²SCAN+rVV10": 0.71, "HSE06-D3(BJ)": 0.77, "rev-vdW-DF2": 0.59, "RPBE": 0.45, "ωB97M-V": 0.84}], "agreement": {"margin": 0.03, "all methods but RPBE": {"on_each_member's_sign": {"agree": 1, "disagree": 0, "too_close_to_tell": 1}, "on_each_pair's_order": {"agree": 1, "disagree": 0}}, "all methods": {"on_each_member's_sign": {"agree": 1, "disagree": 0, "too_close_to_tell": 1}, "on_each_pair's_order": {"agree": 1, "disagree": 0}}, "HSE06-D3(BJ) against r²SCAN+rVV10": {"on_each_member's_sign": {"agree": 1, "disagree": 0, "too_close_to_tell": 1}, "on_each_pair's_order": {"agree": 1, "disagree": 0}, "mean_difference": 0.04, "mean_absolute_difference_as_percent_of_the_mean_size": 11.0, "mean_absolute_difference_in_changes_between_members_as_percent_of_their_mean_size": 5.8}, "rev-vdW-DF2 against r²SCAN+rVV10": {"on_each_member's_sign": {"agree": 1, "disagree": 0, "too_close_to_tell": 1}, "on_each_pair's_order": {"agree": 1, "disagree": 0}, "mean_difference": -0.065, "mean_absolute_difference_as_percent_of_the_mean_size": 17.8, "mean_absolute_difference_in_changes_between_members_as_percent_of_their_mean_size": 15.9}, "ωB97M-V against r²SCAN+rVV10": {"on_each_member's_sign": {"agree": 1, "disagree": 0, "too_close_to_tell": 1}, "on_each_pair's_order": {"agree": 1, "disagree": 0}, "mean_difference": 0.085, "mean_absolute_difference_as_percent_of_the_mean_size": 23.3, "mean_absolute_difference_in_changes_between_members_as_percent_of_their_mean_size": 13.0}, "RPBE against r²SCAN+rVV10": {"on_each_member's_sign": {"agree": 1, "disagree": 0, "too_close_to_tell": 1}, "on_each_pair's_order": {"agree": 1, "disagree": 0}, "mean_difference": -0.115, "mean_absolute_difference_as_percent_of_the_mean_size": 39.7, "mean_absolute_difference_in_changes_between_members_as_percent_of_their_mean_size": 42.0}}}, {"quantity": "the largest rise on the whole way from the reactants to the products, any desorption included, in eV", "methods_and_checks": ["Plane-wave PAW DFT on slabs in the DFT code, with no zero-point terms. A learned potential proposed the structures, r²SCAN+rVV10 converged them, and any other method is a single point on those. This sort of step missed our check against measurements. Against 4 measured apparent activation energies, of silanes with silica's OH and of water with Al–CH₃, with zero-point terms added, r²SCAN+rVV10 was off by 0.27 eV on average (31% of their mean size), and too low in 2. On the same structures the error was 0.26 eV (30%) in HSE06-D3(BJ), 0.28 eV (33%) in rev-vdW-DF2, 0.48 eV (56%) in RPBE. Of 5 differences over 0.3 eV between those cases, r²SCAN+rVV10 had the right sign in 3, and was off by 0.45 eV (55%) on average. One reference was measured in supercritical CO₂, and one is our slope through two measured rates. No barrier of a metal precursor, or on a nitride, was checked. As a rough test of energies, one molecule's ligand exchanges in r²SCAN+rVV10 released this share of a whole cycle's measured heat, which includes the film's condensation: 72% for Al₂O₃. RPBE has no dispersion term, so can put a state that dispersion binds, as it does a large adsorbed molecule, far too high. The methods' agreement is therefore also counted without it."], "members": [{"member": "0", "note": "Its own record lists a doubt.", "r²SCAN+rVV10": 0.02, "HSE06-D3(BJ)": 0.04, "rev-vdW-DF2": 0.01, "RPBE": 1.33, "ωB97M-V": 0.06}, {"member": "1", "note": "Its own record lists a doubt. Its path starts with a bond already parted, so its barrier may be only a later part's. Its largest rise ends at a product far above its lowest.", "r²SCAN+rVV10": 1.22, "HSE06-D3(BJ)": 1.25, "rev-vdW-DF2": 0.96, "RPBE": 0.45, "ωB97M-V": 1.43}], "agreement": {"margin": 0.03, "all methods but RPBE": {"on_each_member's_sign": {"agree": 1, "disagree": 0, "too_close_to_tell": 1}, "on_each_pair's_order": {"agree": 1, "disagree": 0}}, "all methods": {"on_each_member's_sign": {"agree": 1, "disagree": 0, "too_close_to_tell": 1}, "on_each_pair's_order": {"agree": 0, "disagree": 1}}, "HSE06-D3(BJ) against r²SCAN+rVV10": {"on_each_member's_sign": {"agree": 1, "disagree": 0, "too_close_to_tell": 1}, "on_each_pair's_order": {"agree": 1, "disagree": 0}, "mean_difference": 0.025, "mean_absolute_difference_as_percent_of_the_mean_size": 4.0, "mean_absolute_difference_in_changes_between_members_as_percent_of_their_mean_size": 0.8}, "rev-vdW-DF2 against r²SCAN+rVV10": {"on_each_member's_sign": {"agree": 1, "disagree": 0, "too_close_to_tell": 1}, "on_each_pair's_order": {"agree": 1, "disagree": 0}, "mean_difference": -0.135, "mean_absolute_difference_as_percent_of_the_mean_size": 21.8, "mean_absolute_difference_in_changes_between_members_as_percent_of_their_mean_size": 20.8}, "ωB97M-V against r²SCAN+rVV10": {"on_each_member's_sign": {"agree": 1, "disagree": 0, "too_close_to_tell": 1}, "on_each_pair's_order": {"agree": 1, "disagree": 0}, "mean_difference": 0.125, "mean_absolute_difference_as_percent_of_the_mean_size": 20.2, "mean_absolute_difference_in_changes_between_members_as_percent_of_their_mean_size": 14.2}, "RPBE against r²SCAN+rVV10": {"on_each_member's_sign": {"agree": 1, "disagree": 0, "too_close_to_tell": 1}, "on_each_pair's_order": {"agree": 0, "disagree": 1}, "mean_difference": 0.27, "mean_absolute_difference_as_percent_of_the_mean_size": 167.7, "mean_absolute_difference_in_changes_between_members_as_percent_of_their_mean_size": 173.3}}}, {"quantity": "the reaction energy, in eV", "methods_and_checks": ["Plane-wave PAW DFT on slabs in the DFT code, with no zero-point terms. A learned potential proposed the structures, r²SCAN+rVV10 converged them, and any other method is a single point on those. This sort of step missed our check against measurements. Against 4 measured apparent activation energies, of silanes with silica's OH and of water with Al–CH₃, with zero-point terms added, r²SCAN+rVV10 was off by 0.27 eV on average (31% of their mean size), and too low in 2. On the same structures the error was 0.26 eV (30%) in HSE06-D3(BJ), 0.28 eV (33%) in rev-vdW-DF2, 0.48 eV (56%) in RPBE. Of 5 differences over 0.3 eV between those cases, r²SCAN+rVV10 had the right sign in 3, and was off by 0.45 eV (55%) on average. One reference was measured in supercritical CO₂, and one is our slope through two measured rates. No barrier of a metal precursor, or on a nitride, was checked. As a rough test of energies, one molecule's ligand exchanges in r²SCAN+rVV10 released this share of a whole cycle's measured heat, which includes the film's condensation: 72% for Al₂O₃. RPBE has no dispersion term, so can put a state that dispersion binds, as it does a large adsorbed molecule, far too high. The methods' agreement is therefore also counted without it."], "members": [{"member": "0", "note": "Its own record lists a doubt. In RPBE another of its products lies lower.", "r²SCAN+rVV10": -3.01, "HSE06-D3(BJ)": -3.21, "rev-vdW-DF2": -2.39, "RPBE": 0.1, "ωB97M-V": -3.21}, {"member": "1", "note": "Its own record lists a doubt. Its path starts with a bond already parted, so its barrier may be only a later part's. Its largest rise ends at a product far above its lowest.", "r²SCAN+rVV10": 0.6, "HSE06-D3(BJ)": 0.58, "rev-vdW-DF2": 0.35, "RPBE": -1.48, "ωB97M-V": 0.73}], "agreement": {"margin": 0.03, "all methods but RPBE": {"on_each_member's_sign": {"agree": 2, "disagree": 0}, "on_each_pair's_order": {"agree": 1, "disagree": 0}}, "all methods": {"on_each_member's_sign": {"agree": 0, "disagree": 2}, "on_each_pair's_order": {"agree": 0, "disagree": 1}}, "HSE06-D3(BJ) against r²SCAN+rVV10": {"on_each_member's_sign": {"agree": 2, "disagree": 0}, "on_each_pair's_order": {"agree": 1, "disagree": 0}, "mean_difference": -0.11, "mean_absolute_difference_as_percent_of_the_mean_size": 6.1, "mean_absolute_difference_in_changes_between_members_as_percent_of_their_mean_size": 5.0}, "rev-vdW-DF2 against r²SCAN+rVV10": {"on_each_member's_sign": {"agree": 2, "disagree": 0}, "on_each_pair's_order": {"agree": 1, "disagree": 0}, "mean_difference": 0.185, "mean_absolute_difference_as_percent_of_the_mean_size": 24.1, "mean_absolute_difference_in_changes_between_members_as_percent_of_their_mean_size": 24.1}, "ωB97M-V against r²SCAN+rVV10": {"on_each_member's_sign": {"agree": 2, "disagree": 0}, "on_each_pair's_order": {"agree": 1, "disagree": 0}, "mean_difference": -0.035, "mean_absolute_difference_as_percent_of_the_mean_size": 9.1, "mean_absolute_difference_in_changes_between_members_as_percent_of_their_mean_size": 9.1}, "RPBE against r²SCAN+rVV10": {"on_each_member's_sign": {"agree": 0, "disagree": 2}, "on_each_pair's_order": {"agree": 0, "disagree": 1}, "mean_difference": 0.515, "mean_absolute_difference_as_percent_of_the_mean_size": 143.8, "mean_absolute_difference_in_changes_between_members_as_percent_of_their_mean_size": 143.8}}}]}